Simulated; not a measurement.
{"film": "TiAl", "face": "γ-TiAl(110)", "precursor": "Ti(N(CH3)2)3Cp", "co_reactants": ["Al(N(CH3)2)3", "H2"], "abbreviations": {"CpH": "cyclopentadiene, C5H6", "Cp": "cyclopentadienyl, C5H5"}, "about": "A calculated cycle of thermal atomic layer deposition (ALD), in growth on one face of the film itself, so it says nothing of nucleation on another material. Its values are calculated, and use a measurement only where they say so. The precursor and the process may never have been tried, and volatility wasn't calculated. * marks an adsorbed species, (g) a gas and (s) a solid. Formulas show which atoms are joined, and no multiple bonds.", "caveat": "In rev-vdW-DF2's tests of this slab with Cl, CO and an adatom, a finer k-mesh than the energies' moved an energy of adsorption by up to 0.02 eV (1.3%), a wider cell (where the site was the same) by 0.02 eV (1.4%), and more held layers by 0.09 eV (6.0%), where the percentages are of those energies' mean size. The film is taken to be this form of the crystal, though it may grow in another, or be amorphous. The clean slab has no moment in rev-vdW-DF2, but r²SCAN+rVV10 has a magnetic state that is 5 meV an atom lower, which isn't used.", "series": ["Thermal ALD on γ-TiAl(110) with Al(N(CH3)2)3 and then H2, in which the metal's precursor changes", "Thermal ALD on γ-TiAl(110) from Ti(N(CH3)2)3Cp, in which the co-reactant changes", "Thermal ALD from Ti(N(CH3)2)3Cp and Al(N(CH3)2)3 and then H2, in which the film or its face changes"], "conditions": "Ti(N(CH3)2)3Cp at 10 Pa for 2 s, then Al(N(CH3)2)3 at 100 Pa for 10 s, then H2 at 100 Pa for 10 s, each followed by 5 s in vacuum. Single Al(N(CH3)2)3 units are in equilibrium with larger molecules, which are taken to land as such units with no barrier.", "method": {"slab": "The slab was cut from the crystal at rev-vdW-DF2's lattice (a = 2.808, c = 4.064 Å), and is 8.4 Å thick, with its lowest 57% of atoms held and Al outermost. Its indices are those of the usual four-atom cell, whose a is √2 times that one. In rev-vdW-DF2 it had the lowest surface energy, by only 1 to 3%, of 8 endings of 5 low-index faces that aren't polar, each in its smallest cell, at chemical potentials midway between those of the film's equilibria with its two neighbouring solids.", "dft": "Plane-wave PAW DFT in our DFT code. Each adsorbed fragment and each step was calculated alone on a slab about 11 to 14 Å wide. Learned potentials proposed poses and paths, and rev-vdW-DF2 gave the structures and the adsorbates' harmonic vibrations. r²SCAN+rVV10, optB88-vdW and RPBE are single points on those. optB88-vdW is close kin to rev-vdW-DF2, so their agreement shows little. RPBE has no dispersion, and can leave a molecule unbound on those structures, which acts as a false barrier to its landing, so its kinetics means little for bulky precursors. r²SCAN+rVV10 would make this slab a magnet, so for states with a moment it ran without spin, and rev-vdW-DF2's change with spin was added. ", "network": "The steps were listed by rule: the loss of each ligand, the scissions of small fragments, chosen transfers of H and of ligands, and the ways to volatile products. A step outside that list may be faster. A metal complex or silane that any of our cycles doses is taken only in the pose in which it lands, even where a step makes it on the face. Some have a form that is lower by 0.2 to about 2 eV, so such a step can be far too slow. A larger ligand breaks down only by the one or two routes that a rough search with the learned potential PET-MAD found easiest, and takes H in one order. That choice matters: for one Ru precursor, adding other cycles' carbon fragments cut the growth 7 to 600 times, and the precursor's own deposition thousands of times. The co-reactant by itself runs on all this cycle's steps, which depend on the precursor's ligands, so its own deposit, and whether growth counts as self-limited, can differ greatly between cycles on one face.", "rates": "Harmonic transition-state theory, on the adsorbates' own modes less a saddle's lowest, with those under 50 cm⁻¹ raised to that, and ideal gases with their full entropy. There's no tunnelling, and equivalent paths count once. Diffusion and a molecule's landing in its adsorbed state are assumed to have no barrier. An atom joins or leaves a solid, with no barrier, as a bare adatom. On a flat face a lone one usually lies well above the solid, so the last ligand may leave more easily at a real step or island. A metal atom can also do so with one of the face's O, as at a kink, and in a further run with one halogen. Either can give etching, which may or may not be real. Where DFT's layers of a compound film's own elements, or of Al or Zn, gather into islands, atoms also pass straight between those and the solids, which can speed etching as well as growth, though a step's values are a lone adatom's. Other atoms first have to leave theirs.", "simulation": "Our own mean-field rate equations, with 15 sites a nm² and nothing fitted to measurements, ran from the clean face for up to 100 cycles. Residues can go on building up for thousands, so even a growth that isn't marked as still changing may later fall, or stop. By-products never return, one with a metal, Si or B but no C or H leaves no faster than its vapour pressure in that functional allows (where it isn't also a reactant, and the calculated solids and 100 Pa of O2 can make it up; RPBE's is often many powers of ten above the others', and can give false etching), and the face keeps its structure. In a cycle, residues stay on top and block the face, and a solid that their chemical potentials favour is only noted. The precursor was also run by itself, on the steps that all its cycles on this face share, and once more with its metal's carbides, nitrides, oxides and phosphides free to grow and one atomic layer of the film within reach. Any carbon of its own can also become graphite, with no barrier, in a third such run, and in no other. In those three its own O, and its N except on a nitride, are crowded as its other fragments are. No other solid has a surface of its own, so the model can miss the growth of an oxide that ends a real window. The cycles ended sooner only where they repeated exactly, or were very slow to integrate. Any others are marked as still changing if their deposit varied by over 5% plus 0.005 atoms a nm² in the last 30, unless they swing. A swing's mean can depend on the time steps. The metal and each calculated compound of the film's two elements can grow, with no barrier to nucleation or to mixing, though a bare metal atom reaches a compound only through its pure solid, and one atomic layer of the earlier film can react in each cycle, or in the whole of a reactant's run by itself. Many windows rest on that depth. Bare foreign adatoms that are under 1e-20 a site name no solid, unless the face also holds islands of them, or bare carbon chains.", "crowding": "A fragment's binding weakens as in DFT's layers of it, or of one with the same two or more atoms other than H, and steeply beyond the densest, which a small cell can make too sharp for a large ligand. Any other, and NH3, is raised by the layer's spreading pressure times its van der Waals footprint, and if it's volatile by at most its binding. Any attraction in DFT's layers is left out, unless single atoms gather into islands. A gas with a calculated vapour pressure counts as volatile above 1e-4 Pa, a sharp switch that can itself start or stop the growth. Only this cycle's own layers lend their curves, so another cycle on this face may crowd the same fragment differently. A molecule that may lie on top of the layer takes almost no room, so one that evaporates slowly can pile up past a layer. A metal complex's saddle is raised as its reactants are, and any other by the mean of its two sides. There are no hydrogen bonds between unlike species, so NH3 and H2O are hindered too much. In 5678 of our rev-vdW-DF2 calculations of a fragment or a saddle in a layer of another, made after this rule was chosen, the mean rise was 0.52 eV, and 0.80 eV by this rule, whose mean error was 0.50 eV (77% of the rises' mean size). 40% of those layers were of O, CO, Cl or F, and 75% on pure metals. A full layer can jam, since a step's products need their whole size in it, which can give a false lack of growth. Growth can be very sensitive to those sizes: making one residue 7% smaller cut one cycle's a hundredfold, and giving fragments that differ only in H their own sizes, in place of one, moved some onsets by over 200 K, in several functionals alike. The model also assumes that H crowds only H, that bare metal atoms crowd only each other, that a co-reactant's own O, N, halogen, Si, B, Al or Zn species crowd only each other (but for O beside a halide or oxide precursor), and that all the rest crowd each other. In DFT's layers those groups do crowd each other. The assumption stands in for a real layer's defects and for reactions on top of it, so the groups' amounts can add up to more than a real face holds. One further run has a single group. Where a layer was calculated in two cells, and its lone fragment binds more strongly in the wider one than in the narrower, that gain is left out, as is any smaller repulsion."}, "checks_against_measurements": ["This model missed our pass mark against published processes (70% of each outcome right, and temperatures within 50 K, better than guessing their median and 75% in order). So did an earlier version, whose cases guided its changes. It ran at its own doses, on flat faces, and is fitted to no case, but wasn't built blind to any. Growth counted, self-limited or not, at any temperature that the paper tried, unless one foreign solid stayed favoured. The figures are rev-vdW-DF2's. Its new cases are too few for a pass. Of 6 processes that grew the metal, it grew it in 3, but all of those are just old cases with one more dose. In 6 that grew an oxide or a nitride, it grew no metal, but nothing else either. For 7 precursors, its temperatures of decomposition were a mean 219 K from the published ones (42% of the absolute temperature; +162 K with its sign), or 120 K (23%; +40 K) if their carbon can become graphite, against 85 K for guessing their median. Many of the published ones are only upper bounds, and one is disputed. On the old cases, which are no test of the changes, it grew the metal in 19 of the 24 that did (RPBE in 4, and rev-vdW-DF2 in 2 if every adsorbate crowds every other), and wrongly in 3 of the 11 that didn't. It was off by 78 K (16%; +58 K) in 18 lowest reported temperatures of growth, against 47 K for guessing, and by 267 K (50%; +255 K) in 8 of decomposition, or 126 K (24%; +37 K) with graphite, against 86 K. Temperatures outside 50 to 650 °C count as those ends, and without graphite 9 of the 15 precursors didn't decompose below 650 °C. Most of the processes that grew the metal burn the ligands of Ru, Rh or Ir, and none confirms the model's growth from a chloride, or of a silicide or an aluminide.", "Against the tabulated enthalpies of 26 whole reactions of 12 precursors (halides, carbonyls and RuO₄), for each molecule of precursor, the mean absolute error was 1.57 eV (47% of the mean size) in rev-vdW-DF2, 1.59 (47%) in r²SCAN+rVV10, 1.94 (57%) in optB88-vdW and 1.76 (52%) in RPBE. Every one was too far uphill in every method, so the methods' spread doesn't show this error. VASP repeated three of them in all but RPBE, and was a further 0.05 to 0.36 eV uphill (2% to 13% of the error). In rev-vdW-DF2, 93 differences between them of over 0.3 eV (5.1 on average) were 15% off, and 95% had the right sign. So rev-vdW-DF2 missed our pass mark (0.5 eV and 15%). For 3 that burn two precursors' ligands, the mean absolute error was 5.53 eV (8.9% of the mean size) in rev-vdW-DF2, 4.46 (7.1%) in r²SCAN+rVV10, 5.67 (9.1%) in optB88-vdW and 4.88 (7.8%) in RPBE. So rev-vdW-DF2 missed our pass mark (the same).", "Against 15 barriers of small molecules on Ru, Rh, Ir and NiAl, derived from measurements (three are those of functionals that match molecular beams, one of them RPBE), the mean absolute error was 0.41 eV (46% of the mean size) in rev-vdW-DF2, 0.50 (55%) in r²SCAN+rVV10, 0.35 (39%) in optB88-vdW and 0.16 (18%) in RPBE. On average rev-vdW-DF2 put the 7 from the gas 0.56 eV (77%) too low, the 5 splittings on the surface 0.29 eV (31%) too low and the 3 recombinations 0.28 eV (22%) too high. In rev-vdW-DF2, 29 differences between them of over 0.2 eV (0.87 on average) were 58% off, and 86% had the right sign. So rev-vdW-DF2 missed our pass mark (0.2 eV and 25%, with differences under 50% off and 85% right in sign). RPBE met it. Trends between faces are barely tested. No measured case had a halogen, a precursor or a large ligand, or was on Mo or a silicide.", "Against 9 binding energies of H, O and small molecules on Ru, Rh and Ir, derived from measurements, the mean absolute error was 0.33 eV (29% of the mean size) in rev-vdW-DF2, 0.49 (43%) in r²SCAN+rVV10, 0.33 (29%) in optB88-vdW and 0.29 (25%) in RPBE. In rev-vdW-DF2, all of them were too strong. RPBE's error is mostly that of NH₃ and two alkanes, which it binds too weakly or not at all. In rev-vdW-DF2, 7 differences between them of over 0.2 eV (0.61 on average) were 25% off, and 100% had the right sign. So rev-vdW-DF2 missed our pass mark (0.2 eV and 25%, with differences under 50% off and 85% right in sign). Trends between faces are barely tested. No measured case had a halogen, a precursor or a large ligand, or was on Mo or a compound."], "this_network": {"fragments": 92, "steps": {"with a saddle": 133, "with no saddle on their lowest proposed path": 3, "with an estimated top": 3}, "layers": 16}, "how_steps_are_given": "Each functional's list is the reaction energy and the barrier (electronic, in eV), and log10 of the rate constant per second at 200, 300 and 400 °C. All are for the bare face, and count from reactants that lie apart, so crowding changes them. A rate is the constant times each reactant's coverage, and a landing's is for one site at its dose's pressure. The bonds and the prefactor are rev-vdW-DF2's, and the prefactor goes with the electronic barrier at 300 °C. The lists of fastest steps rank only scissions, chosen transfers and desorption, and not additions or most other reverse steps, which may be faster.", "cycle": {"simulation": "rev-vdW-DF2's at 400 °C", "outcome": "no growth of TiAl, with solid TiC favoured", "route": "A closed route for one unit of film, which doesn't run at any useful rate. It's pieced together from the commonest steps in any of that simulation's cycles, with a preference for taking up a co-reactant and for ordinary by-products.", "net": {"reaction": "Ti(N(CH3)2)3Cp(g) + 1/2 [Al(N(CH3)2)3]2(g) + 5/2 H2(g) → TiAl(s) + 3 HN(CH3)2(g) + 3 CH3NCH2(g) + 5/2 C2H4(g)", "electronic energy, and free energy at 200, 300 and 400 °C with each gas at 1 bar, in eV": {"rev-vdW-DF2": [6.67, 2.67, 1.83, 1.02], "r²SCAN+rVV10": [7.11, 3.11, 2.27, 1.46], "optB88-vdW": [7.08, 3.08, 2.25, 1.43], "RPBE": [3.94, -0.06, -0.89, -1.71]}, "agreement": "The functionals disagree on the sign at 300 °C, where they differ by up to 3.16 eV, or 175% of its mean size.", "by_other_methods": {"about": "Enthalpy at 298 K, partly from measurement. The gases and the solid's free atoms are in each method, in Gaussians, with rev-vdW-DF2's vibrations. The atoms condense by their elements' measured enthalpies of sublimation (CRC Handbook, 2000), and a compound forms from its elements in rev-vdW-DF2. It has no spin–orbit coupling, whose lowering of a heavy atom would put deposition further downhill. No rate or simulation uses it. Against the tabulated enthalpies of 12 reductions of gaseous halides and oxides by H₂, the mean absolute error was 0.46 eV (20% of the mean size) in ωB97M-V, 0.55 (23%) in ωB97M(2) and 0.35 (15%) in CCSD(T). So ωB97M-V missed our pass mark (0.5 eV and 15%). On the 26 reactions by which the slabs' methods were checked, the mean absolute error was 0.72 eV (21% of the mean size) in ωB97M-V, 0.85 (25%) in ωB97M(2) and 0.32 (9.4%) in CCSD(T). On the 3 that burn ligands, the mean absolute error was 1.68 eV (2.7% of the mean size) in ωB97M-V, 1.68 (2.7%) in ωB97M(2) and 0.32 (2.1%) in CCSD(T) (on the 1 that gave a value). No scored case had Rh or Ir.", "enthalpy_at_25_°C_eV": {"ωB97M-V": 6.0, "ωB97M(2)": 6.58}}}, "doses": [{"dose": "Ti(N(CH3)2)3Cp", "sum": "TiAl2(s) + Ti(N(CH3)2)3Cp(g) → 2 TiAl(s) + 3 HN(CH3)2(g) + CCHCHC* + C*", "steps": [{"step": "Ti(N(CH3)2)3Cp(g) → Ti(N(CH3)2)3(Cp)*", "rev-vdW-DF2": [-1.05, 0.0, 3.7, 3.7, 3.6], "r²SCAN+rVV10": [-1.14, 0.0, 3.7, 3.7, 3.6], "optB88-vdW": [-1.19, 0.0, 3.7, 3.7, 3.6], "RPBE": [0.54, 0.54, -10.3, -9.0, -8.1]}, {"step": "Ti(N(CH3)2)3(Cp)* → Ti(N(CH3)2)3* + (Cp)*", "note": "Its lowest proposed path only rose, with no saddle, so the barrier is a lower bound for that path.", "rev-vdW-DF2": [-0.98, 0.65, 5.7, 6.9, 7.7], "r²SCAN+rVV10": [-1.02, 0.67, 5.4, 6.7, 7.5], "optB88-vdW": [-0.92, 0.64, 5.9, 7.0, 7.8], "RPBE": [-0.76, 0.9, 3.0, 4.6, 5.8], "log10_prefactor": 12.6}, {"step": "Ti(N(CH3)2)3* → Ti(N(CH3)2)2* + N(CH3)2*", "rev-vdW-DF2": [0.0, 1.02, 2.4, 4.2, 5.5], "r²SCAN+rVV10": [0.09, 1.14, 1.1, 3.1, 4.6], "optB88-vdW": [0.04, 1.03, 2.3, 4.1, 5.4], "RPBE": [-0.04, 1.06, 2.0, 3.9, 5.2], "bonds_at_the_saddle": "Ti–N 3.17 Å", "log10_prefactor": 13.1}, {"step": "Ti(N(CH3)2)2* → Ti(N(CH3)2)* + N(CH3)2*", "rev-vdW-DF2": [0.72, 1.15, 0.6, 2.7, 4.1], "r²SCAN+rVV10": [0.85, 1.25, -0.5, 1.8, 3.4], "optB88-vdW": [0.72, 1.17, 0.4, 2.5, 4.0], "RPBE": [0.71, 1.18, 0.3, 2.5, 4.0], "bonds_at_the_saddle": "Ti–N 2.94 Å", "log10_prefactor": 12.8}, {"step": "(Cp)* → cyclo[CCHCHCHCH]* + H*", "rev-vdW-DF2": [-0.07, 1.04, 3.3, 4.9, 6.0], "r²SCAN+rVV10": [-0.07, 1.05, 3.2, 4.9, 6.0], "optB88-vdW": [0.01, 1.12, 2.5, 4.2, 5.5], "RPBE": [0.5, 1.25, 1.1, 3.1, 4.5], "bonds_at_the_saddle": "C–H 1.56 Å", "log10_prefactor": 14.1}, {"step": "cyclo[CCHCHCHCH]* → cyclo[CCCHCHCH]* + H*", "rev-vdW-DF2": [-1.07, 0.11, 13.0, 13.1, 13.1], "r²SCAN+rVV10": [-1.14, 0.1, 13.0, 13.1, 13.1], "optB88-vdW": [-1.06, 0.13, 12.8, 12.9, 13.0], "RPBE": [-0.97, 0.13, 12.8, 12.9, 13.0], "bonds_at_the_saddle": "C–H 1.51 Å", "log10_prefactor": 14.0}, {"step": "cyclo[CCCHCHCH]* → CCHCHCHC*", "rev-vdW-DF2": [-0.48, 0.24, 10.8, 11.2, 11.5], "r²SCAN+rVV10": [-0.58, 0.23, 10.9, 11.3, 11.5], "optB88-vdW": [-0.52, 0.22, 11.0, 11.3, 11.6], "RPBE": [-0.4, 0.28, 10.4, 10.8, 11.2], "bonds_at_the_saddle": "C–C 2.02 Å", "log10_prefactor": 13.3}, {"step": "CCHCHCHC* → CHCHC* + CHC*", "rev-vdW-DF2": [0.46, 1.47, -2.6, 0.0, 1.8], "r²SCAN+rVV10": [0.4, 1.5, -3.0, -0.3, 1.6], "optB88-vdW": [0.5, 1.47, -2.6, 0.0, 1.8], "RPBE": [0.7, 1.52, -3.2, -0.5, 1.4], "bonds_at_the_saddle": "C–C 2.06 Å", "log10_prefactor": 12.9}, {"step": "Ti(N(CH3)2)* → Ti* + N(CH3)2*", "rev-vdW-DF2": [0.59, 1.03, 2.0, 3.8, 5.1], "r²SCAN+rVV10": [0.71, 1.15, 0.7, 2.8, 4.3], "optB88-vdW": [0.56, 1.03, 2.0, 3.9, 5.2], "RPBE": [0.62, 1.02, 2.1, 3.9, 5.2], "bonds_at_the_saddle": "Ti–N 2.98 Å", "log10_prefactor": 12.9}, {"step": "TiAl2(s) → TiAl(s) + Al*", "reaction_energy_eV": {"rev-vdW-DF2": 0.72, "r²SCAN+rVV10": 0.83, "optB88-vdW": 0.69, "RPBE": 0.77}}, {"step": "CHC* → CH* + C*", "rev-vdW-DF2": [-0.14, 0.9, 4.2, 5.8, 6.9], "r²SCAN+rVV10": [-0.23, 0.98, 3.3, 5.0, 6.3], "optB88-vdW": [-0.2, 0.86, 4.6, 6.1, 7.2], "RPBE": [-0.04, 0.95, 3.6, 5.3, 6.5], "bonds_at_the_saddle": "C–C 2.08 Å", "log10_prefactor": 13.7}, {"step": "CH* → C* + H*", "rev-vdW-DF2": [-0.02, 1.17, 1.8, 3.8, 5.1], "r²SCAN+rVV10": [-0.05, 1.23, 1.2, 3.2, 4.7], "optB88-vdW": [-0.04, 1.19, 1.6, 3.6, 5.0], "RPBE": [0.1, 1.26, 0.8, 3.0, 4.5], "bonds_at_the_saddle": "C–H 1.67 Å", "log10_prefactor": 14.0}, {"step": "N(CH3)2* + H* → HN(CH3)2*", "times": "3", "rev-vdW-DF2": [0.39, 1.46, -0.8, 1.8, 3.7], "r²SCAN+rVV10": [0.34, 1.52, -1.5, 1.2, 3.2], "optB88-vdW": [0.42, 1.5, -1.2, 1.5, 3.4], "RPBE": [0.08, 1.32, 0.6, 3.0, 4.7], "bonds_at_the_saddle": "N–H 1.52 Å", "log10_prefactor": 14.6}, {"step": "HN(CH3)2* → HN(CH3)2(g)", "times": "3", "rev-vdW-DF2": [1.15, 1.15, 5.6, 7.5, 8.8], "r²SCAN+rVV10": [1.26, 1.26, 4.5, 6.6, 8.0], "optB88-vdW": [1.19, 1.19, 5.2, 7.1, 8.5], "RPBE": [0.56, 0.56, 11.9, 12.7, 13.1], "log10_prefactor": 17.6}, {"step": "CHCHC* + C* → CCHCHC*", "rev-vdW-DF2": [-0.48, 1.03, 1.7, 3.7, 5.1], "r²SCAN+rVV10": [-0.39, 1.15, 0.4, 2.6, 4.2], "optB88-vdW": [-0.46, 1.0, 2.1, 4.0, 5.3], "RPBE": [-0.65, 0.87, 3.5, 5.1, 6.3], "bonds_at_the_saddle": "C–C 2.21 Å", "log10_prefactor": 12.8}, {"step": "Ti* → Ti(s)", "reaction_energy_eV": {"rev-vdW-DF2": -0.58, "r²SCAN+rVV10": -0.61, "optB88-vdW": -0.57, "RPBE": -0.46}}, {"step": "3 Ti(s) + Al* → Ti3Al(s)", "times": "1/3", "reaction_energy_eV": {"rev-vdW-DF2": -1.37, "r²SCAN+rVV10": -1.55, "optB88-vdW": -1.34, "RPBE": -1.4}}, {"step": "1/2 Ti3Al(s) + Al* → 3/2 TiAl(s)", "times": "2/3", "reaction_energy_eV": {"rev-vdW-DF2": -0.91, "r²SCAN+rVV10": -1.05, "optB88-vdW": -0.88, "RPBE": -0.95}}]}, {"dose": "Al(N(CH3)2)3", "sum": "TiAl(s) + 1/2 [Al(N(CH3)2)3]2(g) + C* → TiAl2(s) + 3 CH3NCH2(g) + 1/4 CCHCHC* + 5/4 H2(g)", "steps": [{"step": "[Al(N(CH3)2)3]2(g) → 2 Al(N(CH3)2)3*", "times": "1/2", "rev-vdW-DF2": [-3.52, 0.0, 4.7, 4.6, 4.3], "r²SCAN+rVV10": [-3.7, 0.0, 4.7, 4.6, 4.5], "optB88-vdW": [-3.47, 0.0, 4.7, 4.6, 4.5], "RPBE": [-1.21, 0.0, -0.3, -1.7, -2.7]}, {"step": "Al(N(CH3)2)3* → Al(N(CH3)2)2* + N(CH3)2*", "rev-vdW-DF2": [-0.35, 0.6, 6.1, 7.2, 8.0], "r²SCAN+rVV10": [-0.31, 0.66, 5.4, 6.6, 7.5], "optB88-vdW": [-0.3, 0.62, 5.8, 6.9, 7.8], "RPBE": [-0.44, 0.61, 5.9, 7.1, 7.9], "bonds_at_the_saddle": "Al–N 2.90 Å", "log10_prefactor": 12.4}, {"step": "Al(N(CH3)2)2* → Al(N(CH3)2)* + N(CH3)2*", "rev-vdW-DF2": [0.62, 1.17, 2.4, 4.5, 6.0], "r²SCAN+rVV10": [0.71, 1.26, 1.4, 3.7, 5.3], "optB88-vdW": [0.65, 1.15, 2.6, 4.7, 6.2], "RPBE": [0.68, 0.98, 4.4, 6.2, 7.5], "bonds_at_the_saddle": "Al–N 3.39 Å", "log10_prefactor": 14.8}, {"step": "Al(N(CH3)2)* → Al* + N(CH3)2*", "rev-vdW-DF2": [0.44, 1.0, 3.6, 5.4, 6.7], "r²SCAN+rVV10": [0.55, 1.17, 1.8, 3.9, 5.4], "optB88-vdW": [0.43, 0.98, 3.8, 5.6, 6.9], "RPBE": [0.53, 0.96, 4.0, 5.7, 7.0], "bonds_at_the_saddle": "Al–N 3.49 Å", "log10_prefactor": 14.2}, {"step": "N(CH3)2* → CH3NCH2* + H*", "times": "3", "rev-vdW-DF2": [0.08, 1.21, 1.8, 3.8, 5.2], "r²SCAN+rVV10": [0.04, 1.27, 1.1, 3.2, 4.7], "optB88-vdW": [0.16, 1.28, 1.1, 3.2, 4.6], "RPBE": [0.51, 1.42, -0.4, 1.9, 3.6], "bonds_at_the_saddle": "C–H 1.54 Å", "log10_prefactor": 14.4}, {"step": "CH3NCH2* → CH3NCH2(g)", "times": "3", "rev-vdW-DF2": [1.55, 1.55, 2.1, 4.9, 6.9], "r²SCAN+rVV10": [1.66, 1.66, 1.0, 3.9, 6.0], "optB88-vdW": [1.52, 1.52, 2.4, 5.1, 7.0], "RPBE": [0.44, 0.44, 13.0, 13.1, 13.1], "log10_prefactor": 18.5}, {"step": "C* + H* → CH*", "times": "1/2", "rev-vdW-DF2": [0.02, 1.19, 1.3, 3.4, 4.9], "r²SCAN+rVV10": [0.05, 1.28, 0.3, 2.6, 4.2], "optB88-vdW": [0.04, 1.23, 0.8, 3.0, 4.6], "RPBE": [-0.1, 1.15, 1.6, 3.7, 5.2], "bonds_at_the_saddle": "C–H 1.67 Å", "log10_prefactor": 13.8}, {"step": "CH* + C* → CHC*", "times": "1/4", "rev-vdW-DF2": [0.14, 1.03, 2.0, 3.9, 5.2], "r²SCAN+rVV10": [0.23, 1.22, 0.0, 2.3, 3.9], "optB88-vdW": [0.2, 1.05, 1.8, 3.7, 5.1], "RPBE": [0.04, 1.0, 2.4, 4.2, 5.5], "bonds_at_the_saddle": "C–C 2.08 Å", "log10_prefactor": 13.0}, {"step": "CHC* + CH* → CHCHC*", "times": "1/4", "rev-vdW-DF2": [0.46, 0.92, 2.9, 4.6, 5.8], "r²SCAN+rVV10": [0.55, 1.01, 1.9, 3.8, 5.1], "optB88-vdW": [0.51, 0.96, 2.4, 4.2, 5.5], "RPBE": [0.42, 0.95, 2.5, 4.3, 5.6], "bonds_at_the_saddle": "C–C 2.00 Å", "log10_prefactor": 12.7}, {"step": "CHCHC* + C* → CCHCHC*", "times": "1/4", "values": "as above"}, {"step": "2 H* → H2*", "times": "5/4", "rev-vdW-DF2": [1.09, 1.64, -3.6, -0.4, 1.8], "r²SCAN+rVV10": [1.23, 1.78, -5.1, -1.7, 0.7], "optB88-vdW": [1.04, 1.61, -3.3, -0.1, 2.0], "RPBE": [0.81, 1.47, -1.8, 1.0, 3.1], "bonds_at_the_saddle": "H–H 0.78 Å", "log10_prefactor": 14.0}, {"step": "H2* → H2(g)", "times": "5/4", "rev-vdW-DF2": [0.05, 0.05, 11.7, 11.6, 11.5], "r²SCAN+rVV10": [0.04, 0.04, 11.8, 11.7, 11.6], "optB88-vdW": [0.06, 0.06, 11.6, 11.5, 11.5], "RPBE": [0.0, 0.0, 12.2, 12.0, 11.9], "log10_prefactor": 12.0}, {"step": "TiAl(s) + Al* → TiAl2(s)", "reaction_energy_eV": {"rev-vdW-DF2": -0.72, "r²SCAN+rVV10": -0.83, "optB88-vdW": -0.69, "RPBE": -0.77}}]}, {"dose": "H2", "sum": "5/4 CCHCHC* + 15/4 H2(g) → 5/2 C2H4(g)", "steps": [{"step": "CCHCHC* → CHCHC* + C*", "times": "5/4", "rev-vdW-DF2": [0.48, 1.51, -3.0, -0.3, 1.7], "r²SCAN+rVV10": [0.39, 1.54, -3.3, -0.5, 1.5], "optB88-vdW": [0.46, 1.46, -2.4, 0.2, 2.1], "RPBE": [0.65, 1.52, -3.1, -0.3, 1.6], "bonds_at_the_saddle": "C–C 2.21 Å", "log10_prefactor": 13.0}, {"step": "CHCHC* → CHC* + CH*", "times": "5/4", "rev-vdW-DF2": [-0.46, 0.46, 8.5, 9.3, 9.9], "r²SCAN+rVV10": [-0.55, 0.45, 8.5, 9.3, 9.9], "optB88-vdW": [-0.51, 0.45, 8.6, 9.4, 9.9], "RPBE": [-0.42, 0.53, 7.8, 8.7, 9.4], "bonds_at_the_saddle": "C–C 2.00 Å", "log10_prefactor": 13.3}, {"step": "H2(g) → H2*", "times": "15/4", "rev-vdW-DF2": [-0.05, 0.0, 5.8, 5.7, 5.7], "r²SCAN+rVV10": [-0.04, 0.0, 5.8, 5.7, 5.7], "optB88-vdW": [-0.06, 0.0, 5.8, 5.7, 5.7], "RPBE": [0.0, 0.0, 5.8, 5.7, 5.7]}, {"step": "H2* → 2 H*", "times": "15/4", "rev-vdW-DF2": [-1.09, 0.55, 4.8, 5.8, 6.5], "r²SCAN+rVV10": [-1.23, 0.55, 4.8, 5.8, 6.5], "optB88-vdW": [-1.04, 0.57, 4.6, 5.6, 6.3], "RPBE": [-0.81, 0.66, 3.6, 4.8, 5.6], "bonds_at_the_saddle": "H–H 0.78 Å", "log10_prefactor": 10.6}, {"step": "CH* + C* → CHC*", "times": "5/4", "values": "as above"}, {"step": "CHC* + H* → CH2C*", "times": "5/2", "rev-vdW-DF2": [0.52, 1.07, 1.6, 3.6, 5.0], "r²SCAN+rVV10": [0.59, 1.12, 1.1, 3.2, 4.7], "optB88-vdW": [0.48, 1.12, 1.0, 3.2, 4.6], "RPBE": [0.3, 1.01, 2.2, 4.1, 5.4], "bonds_at_the_saddle": "C–H 1.27 Å", "log10_prefactor": 13.0}, {"step": "CH2C* + H* → CH2CH*", "times": "5/2", "rev-vdW-DF2": [0.44, 0.75, 4.7, 6.1, 7.1], "r²SCAN+rVV10": [0.48, 0.8, 4.2, 5.7, 6.8], "optB88-vdW": [0.46, 0.79, 4.3, 5.8, 6.8], "RPBE": [0.35, 0.7, 5.2, 6.6, 7.5], "bonds_at_the_saddle": "C–H 1.57 Å", "log10_prefactor": 12.7}, {"step": "CH2CH* + H* → C2H4*", "times": "5/2", "rev-vdW-DF2": [0.73, 1.06, 1.8, 3.7, 5.1], "r²SCAN+rVV10": [0.72, 1.11, 1.3, 3.3, 4.7], "optB88-vdW": [0.74, 1.11, 1.2, 3.3, 4.7], "RPBE": [0.7, 1.14, 1.0, 3.1, 4.5], "bonds_at_the_saddle": "C–H 1.51 Å", "log10_prefactor": 13.1}, {"step": "C2H4* → C2H4(g)", "times": "5/2", "rev-vdW-DF2": [0.31, 0.31, 13.0, 13.1, 13.1], "r²SCAN+rVV10": [0.42, 0.42, 12.7, 13.1, 13.1], "optB88-vdW": [0.23, 0.23, 13.0, 13.1, 13.1], "RPBE": [-0.53, 0.0, 13.0, 13.1, 13.1], "log10_prefactor": 15.8}]}]}, "competing_reactions": {"fastest_steps_of_each_reactant_and_ligand": {"Ti(N(CH3)2)3(Cp)*": [{"step": "Ti(N(CH3)2)3(Cp)* → Ti(N(CH3)2)3Cp(g)", "rev-vdW-DF2": [1.05, 1.05, 10.1, 11.8, 13.0], "r²SCAN+rVV10": [1.14, 1.14, 9.1, 11.0, 12.3], "optB88-vdW": [1.19, 1.19, 8.6, 10.6, 12.0], "RPBE": [-0.54, 0.0, 13.0, 13.1, 13.1], "log10_prefactor": 21.0}, {"step": "Ti(N(CH3)2)3(Cp)* → Ti(N(CH3)2)3* + (Cp)*", "values": "as above"}, {"step": "Ti(N(CH3)2)3(Cp)* → Ti(N(CH3)2)2(Cp)* + N(CH3)2*", "rev-vdW-DF2": [-1.6, 0.69, 3.8, 5.1, 6.0], "r²SCAN+rVV10": [-1.65, 0.74, 3.3, 4.7, 5.7], "optB88-vdW": [-1.52, 0.68, 3.9, 5.2, 6.1], "RPBE": [-1.05, 0.9, 1.5, 3.2, 4.4], "bonds_at_the_saddle": "Ti–N 2.91 Å", "log10_prefactor": 11.2}], "Al(N(CH3)2)3*": [{"step": "Al(N(CH3)2)3* → Al(N(CH3)2)2* + N(CH3)2*", "values": "as above"}, {"step": "Al(N(CH3)2)3* → Al(N(CH3)2)3(g)", "rev-vdW-DF2": [2.71, 2.71, -8.3, -3.5, -0.1], "r²SCAN+rVV10": [2.9, 2.9, -10.4, -5.2, -1.6], "optB88-vdW": [2.75, 2.75, -8.8, -3.9, -0.4], "RPBE": [1.03, 1.03, 9.5, 11.3, 12.5], "log10_prefactor": 20.3}], "H2*": [{"step": "H2* → H2(g)", "values": "as above"}, {"step": "H2* → 2 H*", "values": "as above"}], "N(CH3)2*": [{"step": "N(CH3)2* → CH3NCH2* + H*", "values": "as above"}, {"step": "N(CH3)2* → CH3N* + CH3*", "rev-vdW-DF2": [-0.42, 1.88, -5.5, -2.1, 0.2], "r²SCAN+rVV10": [-0.47, 1.97, -6.5, -3.0, -0.5], "optB88-vdW": [-0.47, 1.84, -5.1, -1.8, 0.5], "RPBE": [-0.35, 1.95, -6.3, -2.8, -0.4], "bonds_at_the_saddle": "C–N 2.12 Å", "log10_prefactor": 14.4}], "(Cp)*": [{"step": "(Cp)* → cyclo[CCHCHCHCH]* + H*", "values": "as above"}]}, "the_precursor_alone": {"about": "One dose and purge of the precursor on the clean face at 400 °C, in rev-vdW-DF2's simulation.", "gases_given_off_less_taken_up_per_nm2": {"H2(g)": 1.9, "Ti(N(CH3)2)3Cp(g)": -0.17}, "left_on_each_nm2": {"C*": 1.8, "N*": 0.51, "Ti*": 0.12}, "one_of_its_routes": "1/2 TiAl(s) + Ti(N(CH3)2)3Cp(g) → 1/2 Ti3Al(s) + 23/2 H2(g) + 11 C* + 3 N*", "steps": [{"step": "Ti(N(CH3)2)3Cp(g) → Ti(N(CH3)2)3(Cp)*", "values": "as above"}, {"step": "Ti(N(CH3)2)3(Cp)* → Ti(N(CH3)2)3* + (Cp)*", "values": "as above"}, {"step": "Ti(N(CH3)2)3* → Ti(N(CH3)2)2* + N(CH3)2*", "values": "as above"}, {"step": "Ti(N(CH3)2)2* → Ti(N(CH3)2)* + N(CH3)2*", "values": "as above"}, {"step": "(Cp)* → cyclo[CCHCHCHCH]* + H*", "values": "as above"}, {"step": "cyclo[CCHCHCHCH]* → cyclo[CCCHCHCH]* + H*", "values": "as above"}, {"step": "cyclo[CCCHCHCH]* → CCHCHCHC*", "values": "as above"}, {"step": "CCHCHCHC* → CHCHC* + CHC*", "values": "as above"}, {"step": "Ti(N(CH3)2)* → Ti* + N(CH3)2*", "values": "as above"}, {"step": "N(CH3)2* → CH3NCH2* + H*", "times": "3", "values": "as above"}, {"step": "CH3NCH2* → CH3NCH* + H*", "times": "3", "rev-vdW-DF2": [-0.46, 0.38, 10.7, 11.2, 11.5], "r²SCAN+rVV10": [-0.45, 0.41, 10.3, 10.8, 11.2], "optB88-vdW": [-0.46, 0.39, 10.6, 11.1, 11.4], "RPBE": [-0.34, 0.42, 10.2, 10.7, 11.2], "bonds_at_the_saddle": "C–H 1.67 Å", "log10_prefactor": 14.5}, {"step": "CH3NCH* → CH3NC* + H*", "times": "3", "rev-vdW-DF2": [-0.4, 0.25, 11.7, 12.0, 12.2], "r²SCAN+rVV10": [-0.46, 0.25, 11.7, 12.0, 12.2], "optB88-vdW": [-0.41, 0.26, 11.5, 11.9, 12.1], "RPBE": [-0.39, 0.25, 11.7, 12.0, 12.2], "bonds_at_the_saddle": "C–H 1.59 Å", "log10_prefactor": 14.2}, {"step": "CHCHC* → CHC* + CH*", "values": "as above"}, {"step": "CH3NC* → CH3N* + C*", "times": "3", "rev-vdW-DF2": [-0.69, 0.81, 4.7, 6.2, 7.2], "r²SCAN+rVV10": [-0.83, 0.82, 4.6, 6.1, 7.1], "optB88-vdW": [-0.76, 0.74, 5.5, 6.8, 7.7], "RPBE": [-0.5, 0.9, 3.8, 5.4, 6.5], "bonds_at_the_saddle": "C–N 1.98 Å", "log10_prefactor": 13.3}, {"step": "CH3N* → CH2N* + H*", "times": "3", "rev-vdW-DF2": [-0.18, 0.97, 2.7, 4.3, 5.5], "r²SCAN+rVV10": [-0.17, 1.04, 2.0, 3.7, 4.9], "optB88-vdW": [-0.2, 0.97, 2.7, 4.3, 5.5], "RPBE": [-0.07, 1.03, 2.1, 3.8, 5.0], "bonds_at_the_saddle": "C–H 1.57 Å", "log10_prefactor": 12.8}, {"step": "CH2N* → HCN* + H*", "times": "3", "rev-vdW-DF2": [-0.19, 0.61, 7.8, 8.7, 9.3], "r²SCAN+rVV10": [-0.18, 0.65, 7.3, 8.3, 9.0], "optB88-vdW": [-0.16, 0.66, 7.2, 8.2, 9.0], "RPBE": [-0.01, 0.76, 6.1, 7.3, 8.2], "bonds_at_the_saddle": "C–H 1.53 Å", "log10_prefactor": 14.0}, {"step": "HCN* → CH* + N*", "times": "3", "rev-vdW-DF2": [-1.24, 0.6, 7.4, 8.4, 9.2], "r²SCAN+rVV10": [-1.45, 0.62, 7.1, 8.2, 9.0], "optB88-vdW": [-1.29, 0.57, 7.6, 8.6, 9.3], "RPBE": [-1.13, 0.61, 7.2, 8.3, 9.1], "bonds_at_the_saddle": "C–N 1.85 Å", "log10_prefactor": 13.7}, {"step": "CHC* → CH* + C*", "times": "2", "values": "as above"}, {"step": "CH* → C* + H*", "times": "6", "values": "as above"}, {"step": "2 H* → H2*", "times": "23/2", "values": "as above"}, {"step": "H2* → H2(g)", "times": "23/2", "values": "as above"}, {"step": "Ti* → Ti(s)", "values": "as above"}, {"step": "3/2 TiAl(s) → 1/2 Ti3Al(s) + Al*", "times": "1/3", "reaction_energy_eV": {"rev-vdW-DF2": 0.91, "r²SCAN+rVV10": 1.05, "optB88-vdW": 0.88, "RPBE": 0.95}}, {"step": "3 Ti(s) + Al* → Ti3Al(s)", "times": "1/3", "values": "as above"}]}, "by_thermodynamics": {"about": "Each reactant's most favourable overall reaction by itself or with the film, whatever its rate, among the calculated solids and this network's gases, by rev-vdW-DF2's free energy at 300 °C.", "Ti(N(CH3)2)3Cp": {"reaction": "55 TiAl(s) + Ti(N(CH3)2)3Cp(g) → 55/2 TiAl2(s) + 3 Ti2N(s) + 23/2 TiH2(s) + 11 TiC(s)", "electronic energy, and free energy at 200, 300 and 400 °C with each gas at 1 bar, in eV": {"rev-vdW-DF2": [-38.17, -36.64, -35.91, -35.22], "r²SCAN+rVV10": [-40.41, -38.88, -38.15, -37.46], "optB88-vdW": [-38.29, -36.76, -36.03, -35.34], "RPBE": [-28.19, -26.66, -25.93, -25.24]}, "agreement": "The functionals agree on the sign at 300 °C, where they differ by up to 12.22 eV, or 36% of its mean size."}, "Al(N(CH3)2)3": {"reaction": "86 TiAl(s) + [Al(N(CH3)2)3]2(g) → 44 TiAl2(s) + 6 Ti2N(s) + 18 TiH2(s) + 12 TiC(s)", "electronic energy, and free energy at 200, 300 and 400 °C with each gas at 1 bar, in eV": {"rev-vdW-DF2": [-54.39, -52.74, -51.76, -50.84], "r²SCAN+rVV10": [-57.4, -55.75, -54.76, -53.85], "optB88-vdW": [-54.2, -52.55, -51.57, -50.66], "RPBE": [-40.9, -39.25, -38.27, -37.35]}, "agreement": "The functionals agree on the sign at 300 °C, where they differ by up to 16.49 eV, or 34% of its mean size."}, "H2": {"reaction": "2 TiAl(s) + H2(g) → TiAl2(s) + TiH2(s)", "electronic energy, and free energy at 200, 300 and 400 °C with each gas at 1 bar, in eV": {"rev-vdW-DF2": [-1.23, -0.45, -0.31, -0.16], "r²SCAN+rVV10": [-1.34, -0.57, -0.42, -0.27], "optB88-vdW": [-1.23, -0.45, -0.31, -0.16], "RPBE": [-0.86, -0.08, 0.07, 0.22]}, "agreement": "The functionals disagree on the sign at 300 °C, where they differ by up to 0.49 eV, or 177% of its mean size."}}, "decomposition_in_the_gas": {"method": "Single points in Gaussian bases in our DFT code, on PBE0-D3(BJ) structures, for the single steps that a search with the learned potential OrbMol-v2 found likeliest. Saddles have transition-state theory's rates, and bonds that break without one a ceiling, from rejoining at every collision. The rates are for 10 Pa of the vapour in 100 Pa of N2, and are forward ones alone, so less is lost where the products rejoin. Surfaces, chains and routes of several steps aren't counted, and can be far faster. Against 5 measured rates of silanes' and aluminium alkyls' eliminations at high pressure, the rates were off by a mean factor of 18.1 in ωB97M-V, 19.8 in PBE0-D3(BJ) and 86.0 in r²SCAN-D4. As free-energy barriers, in ωB97M-V, 8 differences between them of over 0.2 eV (0.68 on average) were 29% off, and 100% had the right sign. So ωB97M-V missed our pass mark (tenfold, with differences under 50% off and 85% right in sign). No transition metal's rate was checked, nor the slowing at low pressure. These rates aren't in the simulation.", "Ti(N(CH3)2)3Cp": {"fastest_at_400_°C": "Ti(N(CH3)2)3Cp → Ti(CH3NCH2)(N(CH3)2)Cp + HN(CH3)2", "log10 of the calculated channels' forward rate per second at 200, 300 and 400 °C": {"ωB97M-V": [-1.6, 0.9, 2.6], "PBE0-D3(BJ)": [-0.1, 2.1, 3.7], "r²SCAN-D4": [-0.2, 2.0, 3.6], "ωB97M(2)": [-1.1, 1.2, 2.9], "CCSD(T)": [-1.4, 1.0, 2.8]}}, "Al(N(CH3)2)3": {"fastest_at_400_°C": "Al(N(CH3)2)3 → AlH(N(CH3)2)2 + CH3NCH2", "doubts": ["These are the rates of the route through single Al(N(CH3)2)3 alone, and neither the vapour's rate nor a ceiling on it: at 300 °C it's mostly oligomers, which may decompose far faster by themselves.", "Some of these results are doubtful; see the notes after them."], "log10 of the calculated channels' forward rate per second at 200, 300 and 400 °C": {"ωB97M-V": [-10.5, -5.0, -1.2], "PBE0-D3(BJ)": [-9.6, -4.3, -0.5], "r²SCAN-D4": [-8.3, -3.2, 0.4], "ωB97M(2)": [-10.5, -5.0, -1.2], "CCSD(T)": [-10.8, -5.3, -1.4]}, "notes_on_the_results": {"doubts": ["The splitting of Al2(N(CH3)2)6 isn't counted as decomposition. In ωB97M-V, under 0.1% of the formula units in 10 Pa are single Al(N(CH3)2)3 at 100 °C, and 16.8% at 400 °C. The total lacks their reactions with each other, and the oligomers' own channels."]}}, "H2": {"fastest_at_400_°C": "H2 → 2 H", "log10 of a ceiling on the calculated channels' forward rate per second at 200, 300 and 400 °C": {"ωB97M-V": [-39.8, -31.6, -25.8], "PBE0-D3(BJ)": [-38.0, -30.1, -24.5], "r²SCAN-D4": [-39.4, -31.3, -25.6], "ωB97M(2)": [-39.8, -31.6, -25.8], "CCSD(T)": [-40.2, -31.9, -26.1]}}}}, "simulated_growth": {"about": "Simulated every 25 °C. Growth is the metal's atoms a nm² in the last cycle, and counts from 0.15. It's unlimited, as in chemical vapour deposition, if it's over 30 or if a dose of the precursor by itself still deposits over a quarter as much after 200 to 1,900 s of it, on the shared steps, which lack any traps or routes that this cycle's add. That deposit may then still be changing, by tenfold or more. What one reactant deposits otherwise is named at about that share, and etching is a net loss of the metal. Such rates assume an endless supply of gas. Self-limited growth needn't be saturated, since the cycle may clear the residues that stop a reactant by itself. A window is where growth is self-limited, the metal's share of the deposit is within 9 at.% of the film's, the precursor doesn't go on depositing with its residues, and no foreign solid is named. One is named only if it's favoured at the end of every dose (in unlimited growth, of the precursor's), among the elements and the incomplete set of compounds, nearly all binary, that were calculated. The face also has to hold over one atom a nm² of each of its foreign elements, even if only in whole ligands, so a solid may be favoured within a window too. Of several, the one that gains most for each of its atoms is named, though another may be more stable. Where the cycles swing, and no solid passes that test in all of them, one that passes it in over half of them is named. All four functionals put every checked deposition from a halide, a carbonyl or RuO4 too far uphill, by about half of its enthalpy's mean size, so a lack of growth, or etching, may be false even where they agree.", "doubt": "The precursor's carbon has no sink in the model's main runs, so any that stays shuts the face, and limits the growth by assumption. A lack of deposition by the precursor alone, or a window's upper end, is therefore no sign that it's stable. In the other limit, if its carbon can also become graphite with no barrier, which may be too easy, the precursor alone still stops up to 650 °C in rev-vdW-DF2. Other residues, or fragments that don't reach bare C, can still shut the face, so that is no sign of stability either. Near or below the simulated amounts of C* and N*, DFT's layers rebuild the face or react, so their saturation is unsure, and a real face may go on reacting.", "rev-vdW-DF2": {"outcomes": {"50 to 525 °C": "no growth of TiAl, with solid TiC favoured", "550 to 650 °C": "no growth of TiAl, with solid AlN favoured"}, "°C": [100, 150, 200, 250, 300, 350, 400], "Ti in a cycle": [0, 0, 0, 0, 0, 0, 0], "Al in a cycle": [0, 0, -0.0089, -0.048, -0.035, -0.018, 0.013], "Ti from the precursor alone, with no sink for its carbon": [0, 0, 0, 0, 0, 0, 0], "Ti from the precursor alone, if its residues can form solids, and its carbon graphite, with no barrier": [0, 0, 0, 0.011, 0, 0, 0], "still_changing_in_the_last_cycle": "350 and 525 °C", "where_the_film_loses_almost_only_Al,_which_can't_last": "200 to 325 °C", "where_the_layer_swings_from_cycle_to_cycle_so_that_the_last_ones'_mean_is_given": "500 °C", "C left in broken ligands by its first dose": [5.1, 4.0, 3.5, 3.2, 2.6, 2.1, 1.9], "at_400_°C_where_the_cycles_give_no_growth": {"left_on_each_nm2": {"N*": 8.3, "C*": 4.8, "CCHCHC*": 3.0, "Al*": 0.29}, "most_limiting_step": "The face is still slowly filling with C and N, of which the doses remove less than they bring."}}, "r²SCAN+rVV10": {"outcomes": {"50 to 525 °C": "no growth of TiAl, with solid TiC favoured", "550 to 650 °C": "no growth of TiAl, with solid AlN favoured"}, "°C": [100, 150, 200, 250, 300, 350, 400], "Ti in a cycle": [0, 0, 0, 0, 0, 0, 0], "Al in a cycle": [0, 0, 0, -0.0071, 0, 0, -0.011], "Ti from the precursor alone, with no sink for its carbon": [0, 0, 0, 0, 0, 0, 0], "Ti from the precursor alone, if its residues can form solids, and its carbon graphite, with no barrier": [0, 0, 0, 0, 0, 0.0061, 0], "still_changing_in_the_last_cycle": "375 and 525 to 550 °C", "where_the_film_loses_almost_only_Al,_which_can't_last": "250 and 400 °C", "C left in broken ligands by its first dose": [4.8, 6.0, 4.0, 3.5, 2.8, 2.0, 1.7], "at_400_°C_where_the_cycles_give_no_growth": {"left_on_each_nm2": {"N*": 8.8, "C*": 3.9, "CCHCHC*": 3.4, "H*": 0.27}}}, "optB88-vdW": {"outcomes": {"50 to 575 °C": "no growth of TiAl, with solid TiC favoured", "600 to 650 °C": "no growth of TiAl, with solid AlN favoured"}, "°C": [100, 150, 200, 250, 300, 350, 400], "Ti in a cycle": [0, 0, 0, 0, 0, 0, 0], "Al in a cycle": [0, 0, -0.0054, -0.041, -0.029, 0, 0.032], "Ti from the precursor alone, with no sink for its carbon": [0, 0, 0, 0, 0, 0, 0], "Ti from the precursor alone, if its residues can form solids, and its carbon graphite, with no barrier": [0, 0, 0, 0, 0.0065, 0, 0], "still_changing_in_the_last_cycle": "300, 350, 550 to 600 and 650 °C", "where_the_film_loses_almost_only_Al,_which_can't_last": "200 to 275 and 325 °C", "C left in broken ligands by its first dose": [3.7, 5.6, 5.1, 4.3, 3.7, 3.0, 2.3], "at_400_°C_where_the_cycles_give_no_growth": {"left_on_each_nm2": {"C*": 9.9, "N*": 6.3, "CCHCHC*": 0.8, "Al*": 0.44}, "most_limiting_step": "The face is still slowly filling with C and N, of which the doses remove less than they bring."}}, "RPBE": {"outcomes": {"50 to 450 °C": "no growth of TiAl, with solid TiC favoured", "475 to 525 °C": "no growth of TiAl, with solid AlN favoured", "550 to 600 °C": "no growth of TiAl, with solid AlN favoured; the co-reactant by itself, from the clean face, goes on depositing its own metal", "625 to 650 °C": "the cycles deposit an excess of the co-reactant's metal, with solid AlN favoured; the co-reactant by itself, from the clean face, goes on depositing its own metal"}, "°C": [100, 150, 200, 250, 300, 350, 400], "Ti in a cycle": [0, 0, 0, 0, 0, 0, 0], "Al in a cycle": [0, -0.016, 0, -0.021, -0.0053, 0, 0.025], "Ti from the precursor alone, with no sink for its carbon": [0, 0, 0, 0, 0, 0, 0], "Ti from the precursor alone, if its residues can form solids, and its carbon graphite, with no barrier": [0, 0, 0, 0, 0, 0, 0], "still_changing_in_the_last_cycle": "375 and 425 to 525 °C", "where_the_film_loses_almost_only_Al,_which_can't_last": "150 and 225 to 300 °C", "C left in broken ligands by its first dose": [0, 0, 0, 0, 0, 0, 0], "at_400_°C_where_the_cycles_give_no_growth": {"left_on_each_nm2": {"N*": 2.2, "C*": 1.8, "Al*": 0.2}, "most_limiting_step": "None was confirmed. Making HCN* → HCN(g) ten times faster both ways raises the growth a few cycles later from 4.2e-05 to 0.00012, the most of 21 tried that pile up no residue, but that gain fades. Over the last 20 of 200 more cycles the mean growth is 3.5e-08 with that haste, and 0.00019 without. No other step was followed so long."}}, "rev-vdW-DF2, if every adsorbate crowds every other": {"50 to 600 °C": "no growth of TiAl, with solid TiC favoured", "625 °C": "no growth of TiAl, with solid AlN favoured", "650 °C": "no growth of TiAl, with solid AlN favoured; the co-reactant by itself, from the clean face, goes on depositing its own metal"}}, "one_simulated_cycle": {"about": "Cycle 100 of rev-vdW-DF2's simulation at 400 °C, on each nm². Only the largest amounts are given.", "doses": [{"dose": "Ti(N(CH3)2)3Cp", "gases_given_off_less_taken_up": {"H2(g)": 0.01}, "left_after_its_purge": {"N*": 8.3, "C*": 4.8, "CCHCHC*": 3.0, "Al*": 0.29}, "change_in_solids": {}}, {"dose": "Al(N(CH3)2)3", "gases_given_off_less_taken_up": {"[Al(N(CH3)2)3]2(g)": -0.26, "Al(N(CH3)2)3(g)": -0.14, "AlH(N(CH3)2)2(g)": 0.027}, "left_after_its_purge": {"N*": 8.3, "C*": 4.8, "CCHCHC*": 3.0, "Al(N(CH3)2)2*": 0.94, "Al*": 0.29}, "change_in_solids": {"TiAl(s)": 0.31, "TiAl2(s)": -0.31}}, {"dose": "H2", "gases_given_off_less_taken_up": {"Al(N(CH3)2)3(g)": 0.6, "CH3NCH2(g)": 0.065, "H2(g)": 0.016, "AlH(N(CH3)2)2(g)": 0.0055}, "left_after_its_purge": {"N*": 8.3, "C*": 4.8, "CCHCHC*": 3.0, "Al*": 0.29}, "change_in_solids": {"TiAl(s)": -0.33, "TiAl2(s)": 0.33}}]}, "simulated_window_up_to_400_°C": {"rev-vdW-DF2": "none", "r²SCAN+rVV10": "none", "optB88-vdW": "none", "RPBE": "none", "agreement": "No functional has one.", "rev-vdW-DF2, if every adsorbate crowds every other": "none"}}